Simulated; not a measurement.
{"series": "Scattering at the faces of Ru (hcp), with about 8 H atoms on each nm², laid at random and annealed", "what_changes": "the face", "about": "These values are gathered from the members' own records, and the series may have further members that aren't given here. A pair of members is compared in the methods that have both. The methods disagree on it if two put it in opposite orders, each by more than any stated margin, and it's otherwise too close to tell if one is within that margin. Signs are counted likewise. A percentage is null where the mean size is within the margin. Agreement between methods doesn't show that they're right.", "quantities": [{"quantity": "drift_lost", "methods_and_checks": ["Plane-wave PAW DFT in the DFT code gave the probabilities with which the face reflects each Bloch state at the Fermi level of a half-infinite crystal into each other one. Boltzmann's equation then gave what that costs a current along the face, with the crystal's own band velocities and one mean free path for all states. Nothing is fitted. Structures were relaxed in r²SCAN (with rVV10 under a sheet), in cells about 1 nm wide, but for steps and ordered layers. A learned potential first relaxed any defects and roughness, and annealed or melted any cover that was laid at random, which may have ordered. All methods share those structures. Faces and their endings were chosen by their geometry, and not by their energies. drift_lost is 0 for a face that keeps every electron's velocity along it, and 1 for a diffuse one, and it passes 1 where electrons are turned back. One minus it is the specularity that gives a thick film the same resistivity under Fuchs' boundary condition on this crystal's own Fermi surface. That isn't the one that the free-electron formula would fit, nor the share that keeps its wavevector. The added resistivity times the thickness is for one such face on a film that is much thicker than the mean free path, and doesn't depend on that path. Both are means over the current's directions in the face, unless one is named. A point defect's cross-section is the rise in drift_lost over the flat bare face's, times the area for each defect. The atoms are frozen. Left out are roughness on scales beyond the cell, any conduction by surface states or by a covering layer itself, collisions while an electron lingers at the face, and a thin film's own quantised bands. This method missed its lab check. The main method differed from 14 measured rises in resistivity of thin single-crystal films, of 6 elemental metals, by a factor of 1.8 on average (all too low), with a guessed roughness or cover and the other face diffuse. In the one magnet it was over fourfold too low. It differed from 12 measured effects of covering or roughening a face by a factor of 2.0 on average, and on differences between one metal's covers did hardly better than predicting none. Nearly all of those measurements are from one laboratory. No compound has a firm check. Earlier calculations of scattering at faces missed too. For adsorbates in eight small cells, a cutoff of 570 eV, a thicker slab and a denser self-consistent mesh each moved drift_lost by at most 1.5%, four times the summed k-points by at most 3% (but one bare face's by 7%), and a deeper and finer relaxation by at most 6%. Cells 1.5 times as wide moved it by at most 3% for four rough faces and by +13% for an oxidised one, and raised four lone adsorbates' cross-sections by 0 to 23%. A smearing of 0.2 eV can itself change a face's reflections. Quantum wave packets, in tight-binding models fitted to DFT, were run on wide unrelaxed films 4 to 10 nm thick, with a lifetime of 15 fs. Their rise over the bulk's resistivity was the following multiple of this model's for the same finite film: 1.07 to 1.4 for rough Cu(111) and Cu(100), 1.4 to 1.6 for rough Rh(111), 1.6 to 2.4 for rough Mo(100), 0.8 to 0.9 for flat Cu(111), 1.2 to 1.3 for flat Rh(111), and 1.6 to 1.9 for flat Mo(100). On flat Cu(100) they gave a rise of 2 to 4%, where this model gives under 0.5%."], "members": [{"member": "Ru(0001)", "r²SCAN": 0.269, "PBEsol": 0.264, "LAK": 0.277}, {"member": "Ru(10-10), ending in Ru that lies 0.78 Å above the next layer", "note": "The two samples have the same energy within 5 meV, and are probably one ordered structure, so their mean isn't one over disorder.", "r²SCAN": 0.607, "PBEsol": 0.591, "LAK": 0.622}, {"member": "Ru(11-20)", "r²SCAN": 0.739, "PBEsol": 0.727, "LAK": 0.746}], "agreement": {"margin": 0.02, "all methods": {"on_each_member's_sign": {"agree": 3, "disagree": 0}, "on_each_pair's_order": {"agree": 3, "disagree": 0}}, "PBEsol against r²SCAN": {"on_each_member's_sign": {"agree": 3, "disagree": 0}, "on_each_pair's_order": {"agree": 3, "disagree": 0}, "mean_difference": -0.011, "mean_absolute_difference_as_percent_of_the_mean_size": 2.0, "mean_absolute_difference_in_changes_between_members_as_percent_of_their_mean_size": 2.3}, "LAK against r²SCAN": {"on_each_member's_sign": {"agree": 3, "disagree": 0}, "on_each_pair's_order": {"agree": 3, "disagree": 0}, "mean_difference": 0.01, "mean_absolute_difference_as_percent_of_the_mean_size": 1.9, "mean_absolute_difference_in_changes_between_members_as_percent_of_their_mean_size": 1.7}}}, {"quantity": "one face's added resistivity times the film's thickness, in µΩ cm nm", "methods_and_checks": ["Plane-wave PAW DFT in the DFT code gave the probabilities with which the face reflects each Bloch state at the Fermi level of a half-infinite crystal into each other one. Boltzmann's equation then gave what that costs a current along the face, with the crystal's own band velocities and one mean free path for all states. Nothing is fitted. Structures were relaxed in r²SCAN (with rVV10 under a sheet), in cells about 1 nm wide, but for steps and ordered layers. A learned potential first relaxed any defects and roughness, and annealed or melted any cover that was laid at random, which may have ordered. All methods share those structures. Faces and their endings were chosen by their geometry, and not by their energies. drift_lost is 0 for a face that keeps every electron's velocity along it, and 1 for a diffuse one, and it passes 1 where electrons are turned back. One minus it is the specularity that gives a thick film the same resistivity under Fuchs' boundary condition on this crystal's own Fermi surface. That isn't the one that the free-electron formula would fit, nor the share that keeps its wavevector. The added resistivity times the thickness is for one such face on a film that is much thicker than the mean free path, and doesn't depend on that path. Both are means over the current's directions in the face, unless one is named. A point defect's cross-section is the rise in drift_lost over the flat bare face's, times the area for each defect. The atoms are frozen. Left out are roughness on scales beyond the cell, any conduction by surface states or by a covering layer itself, collisions while an electron lingers at the face, and a thin film's own quantised bands. This method missed its lab check. The main method differed from 14 measured rises in resistivity of thin single-crystal films, of 6 elemental metals, by a factor of 1.8 on average (all too low), with a guessed roughness or cover and the other face diffuse. In the one magnet it was over fourfold too low. It differed from 12 measured effects of covering or roughening a face by a factor of 2.0 on average, and on differences between one metal's covers did hardly better than predicting none. Nearly all of those measurements are from one laboratory. No compound has a firm check. Earlier calculations of scattering at faces missed too. For adsorbates in eight small cells, a cutoff of 570 eV, a thicker slab and a denser self-consistent mesh each moved drift_lost by at most 1.5%, four times the summed k-points by at most 3% (but one bare face's by 7%), and a deeper and finer relaxation by at most 6%. Cells 1.5 times as wide moved it by at most 3% for four rough faces and by +13% for an oxidised one, and raised four lone adsorbates' cross-sections by 0 to 23%. A smearing of 0.2 eV can itself change a face's reflections. Quantum wave packets, in tight-binding models fitted to DFT, were run on wide unrelaxed films 4 to 10 nm thick, with a lifetime of 15 fs. Their rise over the bulk's resistivity was the following multiple of this model's for the same finite film: 1.07 to 1.4 for rough Cu(111) and Cu(100), 1.4 to 1.6 for rough Rh(111), 1.6 to 2.4 for rough Mo(100), 0.8 to 0.9 for flat Cu(111), 1.2 to 1.3 for flat Rh(111), and 1.6 to 1.9 for flat Mo(100). On flat Cu(100) they gave a rise of 2 to 4%, where this model gives under 0.5%."], "members": [{"member": "Ru(0001)", "r²SCAN": 1.92, "PBEsol": 1.9, "LAK": 1.98}, {"member": "Ru(10-10), ending in Ru that lies 0.78 Å above the next layer", "note": "The two samples have the same energy within 5 meV, and are probably one ordered structure, so their mean isn't one over disorder.", "r²SCAN": 4.1, "PBEsol": 4.01, "LAK": 4.2}, {"member": "Ru(11-20)", "r²SCAN": 5.69, "PBEsol": 5.63, "LAK": 5.73}], "agreement": {"margin": 0.3, "all methods": {"on_each_member's_sign": {"agree": 3, "disagree": 0}, "on_each_pair's_order": {"agree": 3, "disagree": 0}}, "PBEsol against r²SCAN": {"on_each_member's_sign": {"agree": 3, "disagree": 0}, "on_each_pair's_order": {"agree": 3, "disagree": 0}, "mean_difference": -0.0567, "mean_absolute_difference_as_percent_of_the_mean_size": 1.5, "mean_absolute_difference_in_changes_between_members_as_percent_of_their_mean_size": 1.9}, "LAK against r²SCAN": {"on_each_member's_sign": {"agree": 3, "disagree": 0}, "on_each_pair's_order": {"agree": 3, "disagree": 0}, "mean_difference": 0.0667, "mean_absolute_difference_as_percent_of_the_mean_size": 1.7, "mean_absolute_difference_in_changes_between_members_as_percent_of_their_mean_size": 1.6}}}]}